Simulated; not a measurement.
{"formula": "KZn4P3", "space_group": "R-3m", "property": "Seebeck coefficient against doping and temperature", "of": {"carriers": "electrons"}, "method": {"name": "Boltzmann equation at a constant relaxation time, on r²SCAN's bands with spin–orbit coupling", "program": "The DFT code and BoltzTraP2 26.3.1", "known_error": "In our tests on 18 doped crystals with gaps under 1 eV in r²SCAN, it missed 76 measured coefficients by 24 μV/K in the median, and nine in ten by under 100. Our checks add no k-points between the lines that a note describes, so a value can occasionally be off by several times what they show, above all where many bands cross near an edge, as in a supercell."}, "notes": ["Each mass is that of one parabolic band with as many electrons and the same conductivity or Seebeck coefficient. Those are of the electrons alone, and count the undoped crystal's own among them.", "The values without an axis are for grains of all orientations side by side.", "While one sign of carrier conducts, the coefficient depends on how the relaxation time changes with energy, and not on its length. The second set of values has scattering in proportion to the density of states, which in doped crystals missed measurements by more, nearly always falling short, and sometimes had the wrong sign.", "The highest power factor is sought among the dopings of 10¹⁷ to 10²¹ per cm³ that give the coefficient the carriers' own sign, and leave the Fermi level within 0.5 eV of the gap.", "Doping only moves the Fermi level in the static crystal's bands, which is crude at 10²¹ per cm³. Phonon drag and polarons are left out, and whether the crystal can be so doped or so heated isn't calculated."], "caution": "Some of these results are doubtful; see the notes after them.", "values": {"net_doping_per_cm3": [1e+18, 1e+19, 1e+20, 1e+21], "seebeck_coefficient_microvolt_per_K": {"300 K": [-594, -396, -202, -38], "600 K": [-644, -460, -262, -73], "900 K": [-283, -460, -295, -100]}, "seebeck_coefficient_with_scattering_by_density_of_states_microvolt_per_K": {"300 K": [-571, -374, -188, -42], "600 K": [-622, -456, -261, -75], "900 K": [-109, -433, -294, -99]}, "seebeck_coefficient_by_axis_microvolt_per_K": {"a": {"300 K": [-596, -398, -204, -39], "600 K": [-645, -461, -264, -74], "900 K": [-282, -461, -296, -100]}, "c": {"300 K": [-566, -368, -173, -26], "600 K": [-616, -430, -233, -54], "900 K": [-330, -440, -267, -79]}}, "conductivity_over_relaxation_time_1e18_per_ohm_m_s": {"300 K": [0.08, 0.8, 7.9, 74], "600 K": [0.079, 0.77, 7.7, 73], "900 K": [0.28, 0.81, 7.5, 71]}, "conductivity_over_relaxation_time_by_axis_1e18_per_ohm_m_s": {"a": {"300 K": [0.11, 1.1, 11, 110], "600 K": [0.11, 1.1, 11, 110], "900 K": [0.41, 1.2, 11, 100]}, "c": {"300 K": [0.012, 0.12, 1.1, 6.2], "600 K": [0.0092, 0.089, 0.85, 5.9], "900 K": [0.027, 0.081, 0.74, 5.6]}}, "undoped_seebeck_coefficient_microvolt_per_K": {"600 K": -237, "900 K": -185}, "undoped_seebeck_coefficient_with_scattering_by_density_of_states_microvolt_per_K": {"600 K": 96, "900 K": 2}, "undoped_seebeck_coefficient_by_axis_microvolt_per_K": {"a": {"600 K": -236, "900 K": -183}, "c": {"600 K": -261, "900 K": -252}}, "undoped_conductivity_over_relaxation_time_1e18_per_ohm_m_s": {"600 K": 0.015, "900 K": 0.26}, "undoped_conductivity_over_relaxation_time_by_axis_1e18_per_ohm_m_s": {"a": {"600 K": 0.021, "900 K": 0.38}, "c": {"600 K": 0.0017, "900 K": 0.024}}, "undoped_carriers_of_each_sign_per_cm3": {"600 K": 1.2e+17, "900 K": 2.2e+18}, "fermi_level_above_the_conduction_band_bottom_eV": {"300 K": [-0.12, -0.06, 0.01, 0.18], "600 K": [-0.28, -0.16, -0.04, 0.18], "900 K": [-0.38, -0.28, -0.09, 0.18]}, "conductivity_mass_in_electron_masses": {"300 K": [0.35, 0.35, 0.36, 0.38], "600 K": [0.36, 0.36, 0.37, 0.39], "900 K": [0.37, 0.37, 0.38, 0.39]}, "seebeck_mass_in_electron_masses": {"300 K": [2.2, 2.2, 2.1, 1.3], "600 K": [1.8, 1.8, 1.7, 1.3], "900 K": [1.6, 1.5, 1.5, 1.2]}, "highest_power_factor_over_relaxation_time_1e10_W_per_m_K2_s": {"300 K": 34, "600 K": 65, "900 K": 91}, "doping_at_that_power_factor_per_cm3": {"300 K": 2e+20, "600 K": 3e+20, "900 K": 4e+20}, "seebeck_coefficient_at_that_power_factor_microvolt_per_K": {"300 K": -160, "600 K": -171, "900 K": -173}, "gap_of_these_bands_eV": 0.72}, "structure": {"cell": {"a": 4.015, "c": 34.23}, "sites": [["K", "3a", 0, 0, 0], ["Zn", "6c", 0, 0, 0.1964], ["Zn", "6c", 0, 0, 0.4134], ["P", "3b", 0, 0, 0.5], ["P", "6c", 0, 0, 0.265]], "relaxed_in": "r²SCAN", "starting_structure": "a measured one from the Crystallography Open Database"}, "ground_state": {"method": "r²SCAN", "program": "dft", "energy_above_hull_meV_per_atom": 0, "magnetic_order": "none"}, "notes_on_the_results": {"notes": ["The undoped crystal's own electrons and holes change the coefficient by 10 μV/K or more up to 10¹⁸ per cm³ at 600 K and up to 10¹⁹ at 900 K, and the second set's often at heavier doping and lower temperature too. Those values hang on the gap, and on giving electrons and holes the same relaxation time. r²SCAN usually makes a gap too narrow. HSE06 gives these bands a gap of 1.17 eV.", "The bands have a gap of 0.72 eV, against a gap of 0.73 eV without spin–orbit coupling.", "Within 0.3 eV of their bottom, the conduction bands have minima at the zone-boundary point k = (0, 0.5, 1) (3 valleys) and at Γ (one valley, 0.24 eV higher). Here k is in the reciprocal axes of the conventional cell. Valleys with a barrier of under 15 meV between them count as one. Where two bands cross, the interpolation can make the crossing look like a valley.", "The sums count the calculated bands' states within 1.2 eV of the band edges, with BoltzTraP2's limit on the Fermi function's argument (fd._FD_XMAX) set to 60. For the second set, our script finds the mean squared velocity at each energy in bins of 0.005 meV, on up to eight randomly shifted k-meshes.", "BoltzTraP2 interpolated the bands from 950 k-points that symmetry leaves distinct, and misses further points near the edges by about 1 meV. The crystal's lattice planes lie up to 11.4 Å apart, so each k-point near a band edge was put on a line of 16 across the zone, at right angles to those planes. As a check, the sums were repeated with lines of half as many, and with a Fourier series that is smoother from one line to the next, each time with other random shifts. That changes the given tables of Seebeck coefficients and conductivities by 5% or less, with a coefficient's size taken as at least 86 μV/K and at most 500.", "The undoped values hang on the gap, and the coefficient above all on the assumption that electrons and holes have the same relaxation time. At 600 and 900 K the two sets disagree even in its sign, so the bands alone don't settle it. At 300 K so few carriers cross the gap that they aren't given.", "The remaining notes are on the crystal's structure and ground state.", "Learned potentials relaxed some other structures of this formula and put them higher, and DFT didn't calculate them, so one may still be lower.", "At its size, the gap in r²SCAN is typically 20 to 40% too narrow, by our tests, and can be under half the real one."]}, "run_times": {"this_property": ["r²SCAN+SOC single point with band energies, 3 runs (8 atoms, 98 k-points): from 8 s (bands at 42 k-points) to 17 s (bands at 178 k-points) on 16 vCPUs (AMD EPYC), summing to 39 s.", "r²SCAN+SOC single point with band energies, 3 runs (8 atoms, 98 k-points): from 55 s (bands at 221 k-points) to 98 s (bands at 222 k-points) on 4 vCPUs (Intel Xeon), summing to 3.8 min.", "BoltzTraP2, band interpolation and Boltzmann transport, 3 runs (8 atoms, 9 bands): from 18 s (486 irreducible k-points) to 42 s (950 irreducible k-points) on 4 vCPUs (AMD EPYC), summing to 92 s.", "BoltzTraP2, band interpolation and search for valleys (8 atoms, 9 bands, 291 irreducible k-points): 4 s on 4 vCPUs (Intel Xeon).", "Together these used 32 vCPU-minutes."]}}